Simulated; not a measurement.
{"property": "migration barrier of a dopant or an impurity", "host": "HfZrO4", "host_structure": "ordered ferroelectric", "guest": "Ti", "defect": "interstitial Ti", "charge": 4, "unpaired_electrons": 0, "choice_of_charge": "A rough first look in r²SCAN tried the charges +4, +3 and +2. This one was taken as the lowest of those over part of the gap. It needn't be the stable one at a given Fermi level.", "definition": "The highest point of the lowest path that was found on which the guest can travel without end in at least one direction, counted from the defect's lowest form (a form is a relaxed local minimum), at a fixed charge and spin. As for diffusion in equilibrium, the path needn't pass through that form, though a guest that starts there has to get out of it first. The guest may take a host atom's site while that atom stays beside it (within 3.3 Å for the lowest form, unless the path has a lower one, and about 4.7 Å on the way, or 0.3 Å more in the larger cell). It leaves out the energy to form the defect, and any trapping at others.", "method": "Plane-wave PAW DFT in our DFT code, on the host's r²SCAN lattice, with the supercell fixed and all atoms free. Forms were relaxed from many starts and joined by climbing-image elastic bands, in r²SCAN at 420 eV, in 96 sites with one mean-value k-point. The search then went on from its low forms and hops in 240 sites with the Γ point. In all it took 159 relaxations and 116 bands in r²SCAN. r²SCAN's barrier is from single points on the deciding structures, at 520 eV with one mean-value k-point. HSE06's adds to each of those the change from r²SCAN to HSE06 in the 96-site cell, where both relaxed the forms and the bands. HSE06 had no search of its own. The barrier has no spin polarisation. Single points at 420 eV, with the searches' k-points, then tested the lowest form and the highest saddle against r²SCAN's triplet and, if that lay under 2.5 eV above, against a start with opposite spins. Warnings about magnetism can come from those. A charged cell has a uniform background, and no correction, which would nearly cancel in a barrier. There is no zero-point, thermal, spin–orbit or added dispersion term.", "known_errors": "Against measured barriers of interstitials, r²SCAN missed 13 in covalent semiconductors, mostly silicon, by 0.11 eV on average (at worst 0.75 too low); 5 of H, Li and He in TiO₂, SnO₂ and In₂O₃ by 0.42 eV on average (at worst 1.15 too low); and 10 loosely measured ones, most in nitrides, by 0.43 eV on average (at worst 1.15 too low). HSE06 did about as well. None was of a halogen or in HfO₂, ZrO₂ or Al₂O₃, and a measured barrier can include trapping or be along a harder direction. The search can miss a lower form or path. A second one, with other random starts and twice the effort, moved 3 of 97 barriers by over 0.1 eV. VASP, on the same structures, came within 0.02 eV of 18 r²SCAN barriers of closed-shell defects in hosts with a gap, on average, and 0.11 at worst.", "doubts": ["Some of these results are doubtful; see the notes after them."], "migration_barrier_eV": {"r2SCAN": 2.68, "HSE06": 2.92}, "r2SCAN_barrier_is_for_travel": "along [1 0 0]", "directions": {"about": "These are r²SCAN's as relaxed, and those by extent count from form A. Directions and planes are in the conventional cell, and stand for their equivalents, which together may span more dimensions than one path does. All but the lowest had a lighter search, and so are upper bounds.", "r2SCAN_barriers_by_extent_of_travel_eV": {"along [1 0 0]": 2.68, "within the (0 1 0) plane": 3.18, "in all three dimensions": 3.22}}, "path": {"about": "Structures and energies here are r²SCAN's as relaxed, before the final single points, and energies count from form A. A letter stands for all of a form's copies by symmetry, and a hop may be taken either way. Up to five of the lowest forms are listed, with those on the path. Other atoms than those named may lie well off their sites.", "forms": {"A": {"r2SCAN_energy_eV": 0.0, "is": "Ti between the sites. Nearest to the guest are 6 O at 1.87 to 1.98 Å."}, "B": {"r2SCAN_energy_eV": 0.16, "is": "Ti between the sites. Nearest to the guest are 6 O at 1.86 to 2.00 Å."}, "C": {"r2SCAN_energy_eV": 1.12, "is": "Ti 0.8 Å from a site of Hf, with a displaced Hf atom 2.8 Å from it. Nearest to the guest are 6 O at 1.80 to 2.18 Å."}, "D": {"r2SCAN_energy_eV": 1.38, "is": "Ti 0.8 Å from a site of Zr, with a displaced Zr atom 2.7 Å from it. Nearest to the guest are 6 O at 1.80 to 2.20 Å."}, "E": {"r2SCAN_energy_eV": 1.7, "is": "Ti 0.5 Å from a site of Hf, with a displaced Hf atom 2.8 Å from it. Nearest to the guest are 3 O at 1.79 to 1.86 Å and 1 O at 2.16 Å."}, "F": {"r2SCAN_energy_eV": 1.75, "is": "Ti 0.7 Å from a site of Hf, with a displaced Hf atom 2.8 Å from it. Nearest to the guest are 5 O at 1.77 to 2.08 Å."}, "G": {"r2SCAN_energy_eV": 2.18, "is": "Ti between the sites. Nearest to the guest are 5 O at 1.76 to 2.02 Å."}}, "hops": [{"hop": 1, "between": ["F", "A"], "largest_moves": "Ti by 2.5 Å and Hf by 2.5 Å", "r2SCAN_energies_along_it_eV": [1.75, 1.82, 2.04, 2.5, 2.61, 2.68, 2.46, 2.11, 1.17, 0.45, 0.0], "is_the_highest": true}, {"hop": 2, "between": ["F", "B"], "largest_moves": "Ti by 2.4 Å and Hf by 2.1 Å", "r2SCAN_energies_along_it_eV": [1.75, 1.83, 1.99, 2.46, 2.61, 2.67, 2.53, 2.31, 1.85, 0.63, 0.16]}, {"hop": 3, "between": ["B", "G"], "largest_moves": "Ti by 2.1 Å", "r2SCAN_energies_along_it_eV": [0.16, 0.37, 1.18, 2.29, 2.62, 2.52, 2.28, 2.18]}, {"hop": 4, "between": ["G", "A"], "largest_moves": "Ti by 1.0 Å and O by 0.8 Å", "r2SCAN_energies_along_it_eV": [2.18, 2.2, 1.98, 1.23, 0.61, 0.12, 0.0]}], "a_sequence_of_hops_that_repeats": [1, 2, 3, 4], "at_the_highest_saddle": "Nearest to the guest are 4 O at 1.76 to 1.83 Å."}, "r2SCAN_as_relaxed_by_sites_in_the_supercell_eV": {"96": 2.53, "240": 2.68, "96, for the larger cell's form and saddle": 2.85}, "structures": {"about": "The cells are the host's r²SCAN ones. The atoms are those within 4.5 Å of the guest, in Å from it, as r²SCAN relaxed them. The saddle needn't lie beside the lowest form.", "space_group": "Pc (7)", "conventional_cell_ang": [[5.079, 0.0, 0.0], [0.0, 5.051, 0.0], [-0.016, 0.0, 5.266]], "supercell_ang": [[10.173, -10.103, -5.266], [-10.173, -10.103, 5.266], [-5.046, -10.103, -10.531]], "lowest_form": ["Ti 0.00 0.00 0.00", "O -0.95 0.92 -1.32", "O 0.96 -1.18 1.16", "O -1.43 -1.20 0.43", "O 0.87 -1.11 -1.32", "O 1.39 1.35 0.08", "O -0.81 1.26 1.30", "Hf -0.12 -0.17 2.73", "Hf -0.22 2.77 -0.47", "Hf -0.13 -2.81 -0.44", "Zr 2.80 0.03 -0.74", "O -1.47 -1.49 -2.11", "Zr -2.90 -0.24 -0.83", "Hf -0.14 -0.19 -3.12", "O 1.73 0.83 -2.53", "O 1.64 0.87 2.88", "O -3.43 1.48 0.11", "O 3.60 -1.27 0.62", "O 1.64 -3.52 0.16", "O -0.92 -3.57 1.30", "Zr 2.34 2.53 1.94", "O -1.46 -1.60 3.33", "Zr 2.37 -2.58 1.98", "O 1.06 3.83 0.84", "O 1.11 3.53 -1.78", "O 1.12 -1.51 3.69", "Zr -2.77 2.46 1.92", "O -1.47 3.85 0.69", "Zr -2.74 -2.58 1.88", "O -3.99 -1.19 0.82", "O 3.92 1.31 1.08", "O -0.90 1.49 -3.92", "O -1.44 3.51 -2.01", "O -1.03 0.91 4.10", "O 3.57 -1.47 -2.03", "O -3.49 0.78 -2.55", "O -3.45 0.76 2.75"], "highest_saddle": ["Ti 0.00 0.00 0.00", "O 0.68 1.00 -1.28", "O 0.90 0.47 1.44", "O -0.13 -1.67 -0.63", "O -1.63 0.83 0.09", "Hf -2.15 -0.90 1.23", "O -0.36 -1.78 1.99", "Zr 1.37 2.36 0.63", "Zr 1.32 -0.86 -2.37", "O 2.39 -1.65 -0.70", "Hf -1.41 2.06 -1.84", "O -2.03 0.27 -2.54", "O 3.10 1.08 0.06", "O -2.75 -1.75 -0.60", "O -0.11 3.34 -0.53", "Zr 1.17 -3.14 0.55", "Zr 1.15 -0.72 3.27", "O -2.13 0.24 2.84", "O 2.32 -2.07 1.97", "O -0.07 2.97 2.18", "Hf 3.68 -0.69 0.92", "Hf -1.45 -3.12 -1.74", "O -0.11 -2.18 -3.19", "O 0.44 0.26 -3.86", "O 3.07 0.25 -2.67", "O 3.11 0.24 2.74", "O 0.44 0.98 4.04", "O -2.66 3.20 -0.63", "O 0.39 -4.05 -1.21", "O -0.12 2.94 -3.14", "O 2.49 3.46 -0.68", "Hf -1.39 2.00 3.59", "O -2.92 -2.39 2.20", "O -2.62 2.90 1.97", "O -4.19 0.06 1.35", "O 2.55 3.06 2.04"]}, "notes_on_the_results": {"doubts": ["The lowest form's or the saddle's largest moves, in the smaller cell and then in HSE06, add up to over 0.8 Å, so HSE06's value is less sure."]}, "warnings_in_any_run_including_those_set_aside": {"cutoff_below_recommended": "The cutoff of 420 eV is below the recommended 500 eV.", "changed_orbitals": "An atom's p, d or f electrons moved to other orbitals or atoms between two SCF runs.", "neb_electronic_states": "The barrier may be based on energies from two different electronic states.", "neb_end_point": "The last end point is at least 0.454 eV higher than another geometry on the same side of the energy maximum, so the barrier from this end point is underestimated.", "barrier_in_doubt": "The path is highest at an end point, so it has no barrier, to the accuracy of force_tolerance."}, "run_times": ["a first look at one charge, with several r²SCAN relaxations side by side, in our DFT code (97 atoms): 802 s on 16 vCPUs (AMD EPYC).", "a stretch of the search, which is many r²SCAN relaxations and elastic bands, in our DFT code, 5 runs (97 to 241 atoms): 2,997 to 7,077 s each on 16 vCPUs (AMD EPYC).", "r²SCAN single point, in our DFT code, 2 runs (97 atoms): 29 to 33 s each on 16 vCPUs (AMD EPYC).", "r²SCAN single point, at the higher cutoff and on the finer mesh, in our DFT code, 6 runs (241 atoms): 78 to 117 s each on 16 vCPUs (AMD EPYC).", "relaxations in r²SCAN and then in HSE06, in our DFT code, 2 runs (97 atoms): 124 to 143 s each on 16 vCPUs (AMD EPYC).", "elastic bands in r²SCAN and then in HSE06, with their ends' relaxations, in our DFT code, 4 runs (97 atoms): 787 to 1,139 s each on 16 vCPUs (AMD EPYC).", "HSE06 single point, in our DFT code (97 atoms): 68 s on 16 vCPUs (AMD EPYC).", "r²SCAN single points that test a closed shell against spin-polarised states, in our DFT code, 3 runs (97 to 241 atoms): 84 to 233 s each on 16 vCPUs (AMD EPYC)."]}